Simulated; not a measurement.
{"formula": "TiVRhGa", "space_group": "F-43m", "property": "magnetic ordering temperature, exchange couplings and magnons", "method": {"name": "r²SCAN linear response, with a classical Monte Carlo", "program": "The DFT code and UppASD 6.0.2"}, "notes": ["The spins are turned slightly, with all the electrons free to relax, and the energy is mapped on E = −Σ J e·e over pairs of unit vectors, so a positive J favours parallel spins.", "The magnons are from linear spin-wave theory without anisotropy.", "The Curie–Weiss temperature is much rougher than an ordering temperature, and can have the wrong sign where couplings compete.", "A coupling's neighbours are the number of such pairs that an atom of its first site has, on average.", "The remaining notes are on the crystal's structure and ground state.", "r²SCAN can choose the wrong magnetic order, or give one to a crystal that really has none."], "caution": "The crystal's structure or ground state is in some doubt; see the notes after the results.", "values": {"curie_temperature_K": 562, "mean_field_temperature_K": 733, "curie_weiss_temperature_K": 720, "model_keeps_the_order": true, "magnon_bandwidth_meV": 306, "spin_wave_stiffness_meV_Å2": 414, "exchange_stiffness_pJ_per_m": 8.6, "mean_spins_with_what_they_induce_μB": {"Ti": 0.43, "V": 2.82}, "chief_couplings": [{"pair": "Ti–V", "distance_Å": 2.66, "neighbours": 4, "J_meV": 15.2}, {"pair": "Ti–V", "distance_Å": 5.08, "neighbours": 12, "J_meV": -0.5}, {"pair": "Ti–Ti", "distance_Å": 4.34, "neighbours": 12, "J_meV": -0.8}, {"pair": "V–V", "distance_Å": 4.34, "neighbours": 12, "J_meV": 16.6}, {"pair": "V–V", "distance_Å": 6.13, "neighbours": 6, "J_meV": -8.3}, {"pair": "V–V", "distance_Å": 7.51, "neighbours": 24, "J_meV": 1.1}]}, "structure": {"cell": {"a": 6.132}, "sites": [["Ti", "4a", 0, 0, 0], ["V", "4c", 0.25, 0.25, 0.25], ["Rh", "4d", 0.75, 0.75, 0.75], ["Ga", "4b", 0.5, 0.5, 0.5]], "relaxed_in": "r²SCAN", "starting_structure": "a calculated one from the Alexandria database"}, "ground_state": {"method": "r²SCAN", "program": "dft", "energy_above_hull_meV_per_atom": 0, "magnetic_order": "ferromagnetic"}, "notes_on_the_results": {"notes": ["In this calculation it is an insulator, with a gap of 0.17 eV. That is judged on a k-mesh, between whose points so narrow a gap may close. The moment on Rh (0.12 μB) counts as induced, and not as a spin. Induced moments are by Hirshfeld's partitioning. The spins of Ti are given the atoms' own moments, by Hirshfeld's partitioning, since the DFT code's figure for the moment that turns with each is much smaller, or of the other sign. The magnons depend on that choice, and are rough.", "All of one atom's couplings add up to: Ti +47.1, V +230 meV. The model fades them out between 7 and 14 Å, and each sum is of the faded ones, though the chief couplings are given whole.", "In the model this order is stable against every small turn, so no spiral, canting or other order lies lower.", "The response is on a k-mesh of 512 points, with a smearing of 0.05 eV. The DFT code warned that this smearing is too wide for a gap on that mesh, so the couplings may be far from those at 0 K.", "With the same couplings, quantum spins that all had one S would have mean-field and Curie–Weiss temperatures (S + 1)/S times as large as these classical ones. But the model's moments differ in size, and if the real spins do too, no such factor holds.", "The remaining notes are on the crystal's structure and ground state.", "Calculated moments can open a gap as narrow as this crystal's in one that is really a metal, as r²SCAN's do in TaSe₂, though a real gap may also be wider."]}, "run_times": {"this_property": ["r²SCAN single point (4 atoms, 6×6×6 k-mesh, spin-polarised, light settings): 5 s on 4 vCPUs (AMD EPYC).", "r²SCAN single point with exchange couplings (4 atoms, 8×8×8 k-mesh, spin-polarised): 3.3 min on 4 vCPUs (Intel Xeon).", "UppASD, classical Heisenberg Monte Carlo temperature scan with the model's ground state and spin waves (2 spins and 416 couplings per cell, supercells of some thousands of spins): 4.5 min on 2 vCPUs (AMD EPYC).", "Together these used 22 vCPU-minutes."]}}